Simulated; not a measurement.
{"formula": "Ni5AlSi", "space_group": "P4/mmm", "property": "optical response and colour of a metal", "method": {"name": "r²SCAN", "program": "dft", "known_error": "In our tests on 21 metals, its reflectance near 633 nm missed the measured one by 4 percentage points in the median, but by 19 to 28 in copper, TiN and AuAl₂, and in an earlier test by 38 in VN."}, "notes": ["The spectrum is that of independent particles, without local fields or spin–orbit coupling. The free electrons' damping isn't calculated, but taken as 0.1 eV. The transitions between bands are smeared by 0.1 eV, and their lifetimes, which would smooth peaks and dips, are left out.", "A reflectance is a flat surface's at normal incidence, and the colour is that of its mirror reflection in daylight. They and ε are means over polarisations. The film is free-standing and has that mean ε, and the sunlight is AM1.5G. The sphere is far smaller than the wavelength, and a value for a range is a mean over photon energy.", "These are the figures of the magnetic order that is given, and can change much with that order. The plasma energy and colour can be far off if the moments are false.", "The lowest plasmon is taken as the first energy at which ε₁ rises through zero with an ε₂ under 2, or under 5 if that zero is sharp. The strongest peak of energy loss can lie far higher. Over 8 eV ε₁ often grazes zero, so the plasmon can be many eV wide, and another zero could have counted. Its energy hasn't been tested against measurement."], "caution": "The crystal's structure or ground state is in some doubt; see the notes after the results.", "structure": {"cell": {"a": 3.599, "c": 6.19}, "sites": [["Ni", "1a", 0, 0, 0], ["Ni", "4i", 0, 0.5, 0.28], ["Al", "1c", 0.5, 0.5, 0], ["Si", "1b", 0, 0, 0.5]], "relaxed_in": "r²SCAN", "starting_structure": "a guess, made by putting other elements into a known structure and scaling its cell"}, "values": {"unscreened_plasma_energy_of_free_electrons_eV": 3.98, "least_unscreened_plasma_energy_over_polarisations_eV": 3.76, "polarisation_of_plasmon_and_onset": "along c", "lowest_plasmon_eV": 17.85, "interband_onset_eV": null, "reflectance_percent": {"450 nm": 55, "550 nm": 63, "633 nm": 67, "650 nm": 68}, "permittivity_at_633_nm": {"ε1": -12, "ε2": 21}, "interband_ε2": {"0.5 eV": 56, "0.75 eV": 37, "1 eV": 51, "1.25 eV": 49, "1.5 eV": 43, "2 eV": 19, "3 eV": 9.2, "5 eV": 7.3}, "plasmonic_quality_−ε1/ε2_at_633_nm": 0.59, "colour_CIELAB": {"L*": 84, "a*": 0, "b*": 7, "C*": 7}, "sunlight_absorbed_by_an_opaque_piece_percent": 36, "daylight_through_a_10_nm_film_percent": 25, "width_of_hyperbolic_range_eV": 0.0, "absorption_of_a_small_sphere_in_water_um2_per_um3": {"400 to 700 nm": 20, "700 to 1350 nm": 3.1}, "mean_interband_ε2_from_800_to_2500_nm": 46}, "ground_state": {"method": "r²SCAN", "program": "dft", "energy_above_hull_meV_per_atom": 68, "magnetic_order": "ferromagnetic", "kind_of_order_is_decided_in_this_method": false}, "notes_on_the_results": {"notes": ["The free electrons' plasma energy is 3.98 eV (3.8 across c and 4.4 along c). The plasmon is given for light polarised along c, where the crystal conducts best. That polarisation's ε₁ first rises through zero at 0.69 eV, but with an ε₂ of 29 that is too damped to count as a plasmon. The lowest zero that is sharp, or has little loss, is the plasmon at 17.85 eV.", "Up to 8 eV, the mean ε₂ of the transitions between bands has local peaks of 56 at 0.5 eV, 58 at 1.1 eV and 7.9 at 5.8 eV. For light polarised along c, the ε₂ of the transitions between bands is already over 1 at 0.3 eV, the lowest energy that is looked at, so no onset is given. A clear window, in which it stays under 1 just above the plasmon, is looked for only where the plasmon lies under 5 eV.", "At 633 nm, depending on the polarisation, it reflects 69% across c and 65% along c, a contrast of 3 points by the unrounded values.", "The absorption of a small sphere of it in water has no strong, clear peak between 0.5 and 5 eV, but rises to 60 μm² per μm³ by 5 eV. The sphere's plasmon needs ε₁ near −3.5 and a small ε₂.", "From 3.91 eV to 4.86 eV, ε₁ is negative for one polarisation and positive for another, and that is the widest of several such stretches. But to count as hyperbolic it has to be larger in size than ε₂ in both, and no such range is 0.05 eV wide. Within that stretch it comes nearest at 4.64 eV, where ε is 0.97 + 7.9i across c and −0.77 + 5.7i along c.", "The remaining notes are on the crystal's structure and ground state.", "The magnetic order is undecided, since the lowest states are too close to rank with confidence. DFT often gives a metal weak moments that the real one lacks, so this one's may not be real."]}, "run_times": {"this_property": ["r²SCAN single point with independent-particle optics (7 atoms, 1,152 k-points, 102 bands, k·p interpolation between the k-points, spin-polarised): 2.8 min on 4 vCPUs (AMD EPYC)."]}}